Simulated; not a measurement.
{"formula": "KU2(PO4)3", "space_group": "R-3c", "property": "band gap", "method": {"name": "HSE06, without phonons or spin–orbit coupling", "program": "dft", "known_error": "We have no test on such magnets, and in our tests on four magnetic dioxides of actinides HSE06 missed the measured gap by 0.3 eV on average."}, "notes": ["Spin–orbit coupling, which is left out, splits a partly filled f shell, and may change this gap markedly.", "Coordinates of k are in the reciprocal axes of the conventional cell.", "The remaining notes are on the crystal's structure and ground state.", "The ground state's moments on uranium are the spins alone, without the orbital moments that spin–orbit coupling brings. The real moments on uranium, and their order, may be quite different, or they may vanish.", "r²SCAN+U can choose the wrong magnetic order, or give one to a crystal that really has none."], "caution": "The crystal's structure or ground state is in some doubt; see the notes after the results.", "structure": {"cell": {"a": 9.205, "c": 24.94}, "sites": [["K", "6b", 0, 0, 0], ["U", "12c", 0, 0, 0.1497], ["P", "18e", 0.2946, 0, 0.25], ["O", "36f", 0.0203, 0.1982, 0.9086], ["O", "36f", 0.0278, 0.2137, 0.2001]], "relaxed_in": "r²SCAN+U (U = 1 eV on uranium)", "starting_structure": "a calculated one from the Materials Project"}, "values": {"band_gap_eV": 3.31, "gap_type": "direct", "valence_top_at": "zone-boundary point k = (0, 0.5, 1)", "conduction_bottom_at": "zone-boundary point k = (0, 0.5, 1)", "least_direct_gap_eV": 3.31, "band_gap_with_spin_orbit_eV": null, "sizes_of_the_largest_moments_within_atomic_spheres_μB": {"U": 1.69}}, "ground_state": {"method": "r²SCAN+U", "program": "dft", "energy_above_hull_meV_per_atom": 0, "band_gap_eV": 1.84, "band_gap_with_spin_orbit_eV": 1.73, "magnetic_order": "ferromagnetic", "kind_of_order_is_decided_in_this_method": false}, "notes_on_the_results": {"notes": ["Both edges belong to the majority spin.", "The valence bands are as high at Γ, to within 0.01 eV.", "HSE06 with spin–orbit coupling isn't set up here for magnets. The change that the coupling makes in r²SCAN+U would leave a gap of 3.20 eV, but what it does to this partly filled shell there needn't hold in HSE06.", "The remaining notes are on the crystal's structure and ground state.", "The magnetic order is undecided, since the lowest states are too close to rank with confidence.", "The gap depends on the order: in r²SCAN+U and on the same k-points, another state, with opposed spins and no net moment, has a gap that is 0.09 eV wider.", "An order of the f orbitals strains the crystal by up to 0.6% and shifts atoms by up to 0.05 Å, which is averaged out in the structure that is given."]}, "run_times": {"this_property": ["HSE06 single point with band energies, 2 runs (36 atoms, 16 k-points, bands at 3 k-points, spin-polarised): 10 to 13 min each on 32 vCPUs (AMD EPYC).", "PBEsol+U single point, 2 runs (36 atoms, 6 k-points, spin-polarised): 48 s to 2.0 min each on 4 vCPUs (AMD EPYC).", "PBEsol+U search for the lowest filling of the orbitals (36 atoms, 6 k-points, spin-polarised, light settings): 5.6 min on 4 vCPUs (AMD EPYC).", "Together these used 13 vCPU-hours."]}}